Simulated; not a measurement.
{"formula": "Ag2InGaTe4", "space_group": "I-42m", "property": "second-order optical susceptibility", "method": {"name": "r²SCAN perturbation theory to third order, for the electrons at low frequency with the ions held, on the structure from r²SCAN+rVV10", "program": "The DFT code, with our own scripts for the figures over directions", "known_error": "The error of these figures isn't known, since our tests against measurement counted no such run."}, "notes": ["The response has local fields but no excitons, and keeps r²SCAN's own gap, which is about 0.2 eV on its k-mesh, though a mesh can miss the band edges.", "A direction in square brackets is a lattice vector's.", "The remaining notes are on the crystal's structure and ground state.", "r²SCAN+rVV10 puts Cu's and Ag's filled d levels too high, so such a compound's gap is typically 0.6 to 1.1 eV too narrow, and can close.", "With spin–orbit coupling a gap in r²SCAN+rVV10 is usually too narrow, so it needn't be nearer the real one than the gap without."], "caution": "Some of these results are doubtful; see the notes after them.", "structure": {"cell": {"a": 6.249, "c": 12.999}, "sites": [["Ag", "4d", 0, 0.5, 0.25], ["In", "2a", 0, 0, 0], ["Ga", "2b", 0, 0, 0.5], ["Te", "8i", 0.2372, 0.2372, 0.3763]], "relaxed_in": "r²SCAN+rVV10", "starting_structure": "a calculated one from the Alexandria database"}, "values": {"powder_d_pm_per_V": null, "largest_d_with_pump_and_harmonic_polarised_alike_pm_per_V": null}, "ground_state": {"method": "r²SCAN+rVV10", "program": "dft", "energy_above_hull_meV_per_atom": 18, "magnetic_order": "none"}, "notes_on_the_results": {"notes": ["This run failed a check, so its figures are only in these notes, as calculated, and aren't given as values. In r²SCAN+rVV10 the gap is only 0.20 eV, under our limit of 0.3 eV, below which a response of third order may be far off. In r²SCAN+rVV10 the least direct gap is only 0.20 eV, under our limit of 0.7 eV, below which a response of third order depends strongly on the gap, and may not be converged.", "d = χ⁽²⁾/2 in pm/V, with x, y and z along a, b and c: d₁₄ = −293, and symmetry gives the rest.", "Kurtz and Perry's root mean square over orientations, as for a powder, is 248 pm/V. With the pump and its harmonic polarised alike, d reaches 339 pm/V, along [221].", "The electrons' refractive index at low frequency is 3.335 for light polarised across c and 3.272 along it. Miller's ratio, the powder's d over the cube of the mean susceptibility of 9.98, is 0.249 pm/V. The run bounds its own numerical error at 0.18 pm/V in an entry of d.", "Spin–orbit coupling, which this response leaves out, closes the crystal's calculated gap, and if it closes the real one these values don't hold.", "The remaining notes are on the crystal's structure and ground state.", "Another structure of this formula, one from the Materials Project in space group I-4, lies 17 meV per atom below the crystal."]}, "run_times": {"this_property": ["r²SCAN DFPT Raman tensors and χ⁽²⁾ with their ground state (8 atoms, 4×4×4 k-mesh, 7×7×7 k-mesh for the density and further k-points of its own for the field's response): 31 min on 16 vCPUs (Intel Xeon)."]}}